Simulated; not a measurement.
{"material": "amorphous W₇₇Zr₁₃B₁₀", "nominal_atomic_percent": {"B": 10.0, "W": 77.0, "Zr": 13.0}, "how_its_cells_were_made": "The learned potential PET-MAD-S 1.6 cooled 6 melts of about 100 atoms (starting temperature 4500 K) at 120 K/ps, with its pressure corrected to DFT's, to 45% of their starting temperature, and then to 300 K in a few ps. VASP, in r²SCAN at one k-point, without spin, then relaxed each glass's atoms and volume at 0 K. So fast a quench leaves more disorder than a real glass has, and the composition may really crystallise or unmix.", "cell": "Number 4 of 6. One cell's values scatter about the glass's.", "atoms_in_the_cell": {"B": 10, "W": 77, "Zr": 13}, "structure": {"method": "A learned potential's quench, relaxed in r²SCAN by VASP.", "cubic_cell_side_angstrom": 11.772, "positions_angstrom": {"B": [[3.34, 0.79, 1.14], [0.18, 3.74, 11.03], [6.4, 11.51, 1.14], [1.85, 1.01, 8.64], [9.85, 7.8, 3.58], [11.62, 3.93, 9.24], [4.04, 8.89, 7.81], [10.75, 0.87, 1.71], [8.67, 7.49, 10.75], [8.27, 3.99, 11.04]], "W": [[7.33, 11.02, 3.26], [9.99, 0.4, 7.74], [3.7, 6.79, 11.31], [3.27, 2.07, 3.13], [10.18, 7.34, 1.02], [8.8, 7.34, 8.08], [1.61, 4.77, 7.61], [1.12, 6.62, 5.7], [5.13, 5.89, 4.29], [7.2, 1.95, 11.34], [3.73, 10.32, 6.0], [5.55, 6.8, 1.51], [9.41, 0.01, 10.41], [9.36, 2.89, 9.26], [11.07, 4.81, 0.98], [9.8, 5.55, 10.19], [3.94, 4.83, 9.76], [9.19, 2.44, 6.44], [3.98, 4.36, 2.18], [6.01, 4.3, 0.28], [6.75, 4.62, 2.83], [6.19, 9.12, 6.74], [0.1, 6.99, 3.24], [7.77, 11.48, 6.21], [7.54, 1.04, 8.66], [5.49, 7.02, 8.31], [1.69, 9.08, 7.09], [5.27, 3.09, 4.5], [3.11, 10.92, 8.66], [9.92, 6.79, 5.6], [11.36, 9.12, 5.03], [2.14, 0.45, 10.85], [7.8, 1.76, 4.04], [3.77, 7.42, 5.94], [0.18, 11.66, 3.28], [7.84, 5.0, 7.99], [8.56, 0.39, 1.31], [11.63, 1.58, 9.96], [1.96, 10.71, 1.35], [4.43, 11.09, 11.49], [9.9, 11.69, 4.78], [11.72, 7.46, 8.08], [0.95, 2.18, 4.56], [2.59, 11.7, 4.17], [6.75, 6.42, 10.41], [10.13, 2.35, 0.12], [8.44, 3.29, 1.67], [6.85, 11.27, 10.67], [10.41, 2.52, 3.25], [6.39, 3.59, 9.33], [4.59, 11.11, 2.41], [1.96, 3.12, 9.83], [1.01, 4.54, 2.94], [8.15, 5.87, 0.68], [11.29, 4.46, 5.12], [9.66, 5.44, 3.06], [6.46, 2.26, 6.74], [5.42, 0.35, 4.87], [6.89, 6.86, 5.93], [10.59, 5.04, 7.61], [4.9, 8.94, 9.96], [3.83, 8.81, 1.17], [1.13, 7.76, 0.95], [5.83, 1.83, 2.02], [5.53, 11.33, 7.75], [3.95, 2.65, 0.07], [7.71, 7.3, 3.29], [11.49, 11.27, 0.13], [2.75, 6.93, 8.43], [0.9, 11.41, 6.22], [10.2, 9.59, 7.23], [2.06, 4.81, 0.37], [0.78, 6.0, 10.16], [2.7, 4.39, 4.96], [3.04, 6.67, 2.84], [8.56, 9.08, 5.18], [0.28, 10.88, 8.89]], "Zr": [[1.92, 9.09, 10.45], [8.04, 4.46, 5.21], [4.54, 1.65, 9.3], [10.62, 8.79, 10.42], [2.14, 9.03, 3.78], [1.06, 2.13, 1.14], [4.71, 4.58, 7.0], [0.22, 2.36, 7.29], [7.72, 9.46, 9.11], [3.26, 1.64, 6.49], [7.29, 9.02, 0.68], [10.14, 9.83, 2.34], [5.44, 8.83, 3.9]]}}, "density": {"method": "The volume that VASP's r²SCAN gave after the learned potential's quench.", "known_error": "Against 31 measured amorphous metals it was 3% high on average, and its root-mean-square error in a change was 9%.", "g_per_cm3": 15.7}, "resistivity": {"method": "Calculated by the Kubo–Greenwood formula, in r²SCAN without spin, by our plane-wave PAW DFT code, at 500 eV on a shifted 3×3×3 mesh. The formula's delta function is broadened to a half-width of 0.1 eV at 1/e of its height. The conductivity is averaged over the axes. The structure is VASP's relaxed one, with no thermal motion, so the temperature enters only by the Fermi function. Spin–orbit coupling, localisation beyond the cell, and a real sample's impurities, voids and surfaces are left out.", "known_error": "It narrowly missed our bar on 93 measured amorphous metals with under 40% of Mn, Fe and Co. It was about 10% low on average, and the root-mean-square error of the logarithm was 26% (32% among films), against 53% for one constant. By a split made afterwards, the 71 that are based on transition metals give 21% against 28%, with 83% of clearly different pairs in the right order, where our bar is 85%. All ten that measure over 300 µΩ cm came out at 0.4 to 0.7 of that. Only one of the 93 held nitrogen, and none was a boride or phosphide of an early transition metal.", "cautions": ["Some of these results are doubtful; see the notes after them."], "at_300_k_microohm_cm": 156.0, "at_other_broadenings_microohm_cm": {"0.05 eV": 171.0, "0.2 eV": 147.0, "0.4 eV": 140.0}, "notes_on_the_results": {"cautions": ["In this cell, the program found no broadening at which the conductivity is level at 300 K.", "Among the checked alloys that were calculated at 100 to 200 µΩ cm, one constant did as well as this method (22%), so a small difference from another such alloy may not be real."]}}, "density_of_states": {"method": "Our sums over the same levels, in r²SCAN without spin, by our plane-wave PAW DFT code, each broadened by exp(−x²/s²) with s = 0.15 eV, and counting both spins.", "known_error": "It wasn't checked against measurements. A measured Sommerfeld coefficient is larger than the bare one, by the electrons' coupling to vibrations and spins.", "at_the_fermi_level_per_ev_and_atom": 0.64}, "run_times": ["r²SCAN ground state and Kubo–Greenwood sums in our DFT code (100 atoms): 405 s on 16 vCPUs (Intel Xeon)."]}